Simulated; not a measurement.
{"formula": "Sr2RuO4", "space_group": "I4/mmm", "property": "relaxed structure and ground state", "method": {"name": "optB86b-vdW", "program": "VASP 6.6.1", "in_general": "The crystal is relaxed with density functional theory in VASP, a plane-wave PAW code, using optB86b-vdW, a nonlocal van der Waals functional, with spin. DFT starts from a learned potential's guess (PET-MAD or PET-OMat) where that lies near the starting structure, and from the starting structure too where the guess goes far. A few collinear magnetic orders are tried wherever a moment survives, and the relaxation keeps the starting symmetry unless such an order lowers it. All this is at 0 K, for perfectly ordered crystals, without zero-point energy, spin–orbit coupling or a Hubbard U. VASP gives the energies, forces and stresses, and our own optimiser moves the atoms and the cell, with the stress corrected for the finite cutoff."}, "caution": "Some of these results are doubtful; see the notes after them.", "structure": {"cell": {"a": 3.853, "c": 12.788}, "sites": [["Sr", "4e", 0, 0, 0.3527], ["Ru", "2a", 0, 0, 0], ["O", "4c", 0, 0.5, 0], ["O", "4e", 0, 0, 0.1628]], "relaxed_in": "optB86b-vdW", "starting_structure": "a measured one from the Crystallography Open Database", "before_relaxation": {"space_group": "I4/mmm", "cell": {"a": 3.871, "c": 12.702}, "sites": [["Sr", "4e", 0, 0, 0.3538], ["Ru", "2a", 0, 0, 0], ["O", "4c", 0, 0.5, 0], ["O", "4e", 0, 0, 0.163]]}}, "values": {"volume_Å3_per_atom": 13.56, "density_g_per_cm3": 5.95, "formation_energy_eV_per_atom": -2.318, "band_gap_eV": 0.0, "magnetic_order": "none"}, "measured": ["Measured at an unlisted temperature: a = 3.871 Å and c = 12.702 Å (Miwa et al., Journal of the European Ceramic Society, 2007; COD 1542588). The relaxed volume is 0.3% smaller. In the measured cell, the relaxed fractional coordinates put every atom within 0.02 Å of its measured place."], "notes_on_the_results": {"notes": ["Relaxed Sr₂RuO₄: space group I4/mmm, 7 atoms in the primitive cell, 13.56 Å³ per atom, 5.95 g/cm³", "Neighbours: Sr has 9 O (1 at 2.43, 4 at 2.69 and 4 at 2.73 Å). Ru has 6 O (4 at 1.93 and 2 at 2.08 Å) [RuO₆ octahedron]. O1 has 2 Ru at 1.93 Å (180° apart) and 4 Sr at 2.69 Å. O2 has 1 Ru at 2.08 Å and 5 Sr (1 at 2.43 and 4 at 2.73 Å). The shortest Sr–Ru distance is 3.31 Å, Sr–Sr 3.77 Å and Ru–Ru 3.85 Å.", "Formation energy: −2.318 eV per atom, from fcc Sr (space group Fm-3m), hcp Ru (space group P6_3/mmc) and O₂ molecules.", "Magnetism: undecided, since the lowest states are too close to rank with confidence. One has a net moment of 0.4 μB per formula unit, and the results here are for another, which has no moments.", "No state is clearly lower than this one, of those found from seven collinear starts. On the structure relaxed from parallel spins, rougher runs with fewer k-points give the states these energies in meV per Ru, by the share of Ru–Ru pairs that are opposed: 1/4 at 3.85 Å and 3/4 at 6.94 Å (0.3 μB on Ru), −2.5; none at 3.85 Å and all at 6.94 Å (0.3 μB on Ru), −1.3; none at 3.85 Å and half at 6.94 Å (0.3 μB on Ru), −1.1; parallel, 0. With each relaxed and with the full k-points, this state lies 0.3 meV per Ru below parallel spins. The list leaves out further states, from +0.2 up.", "Band gap (optB86b-vdW): none, so it is a metal. The density of states at the Fermi level, averaged over about 0.1 eV, is 0.51 per eV per atom."]}, "run_times": {"this_calculation": ["VASP, optB86b-vdW single point, 13 runs: from 29 s (7 atoms, 147 k-points, light settings) to 7.1 min (14 atoms, 100 k-points, spin-polarised, light settings) on 16 vCPUs, summing to 20 min.", "VASP, optB86b-vdW single point, 3 runs (28 atoms, spin-polarised): from 3.3 min (50 k-points, light settings) to 26 min (144 k-points) on 32 vCPUs, summing to 40 min.", "The learned potential PET-OMat, finite-difference Hessian to precondition DFT's relaxation, 3 runs (7 atoms): 10 to 45 s each on 4 vCPUs (AMD EPYC), summing to 65 s.", "VASP, optB86b-vdW relaxation, 3 runs (7 atoms, 243 k-points): from 86 s (3 steps) to 4.5 min (spin-polarised, 4 steps) on 16 vCPUs, summing to 9.9 min.", "VASP, optB86b-vdW single point with band energies (7 atoms, 512 k-points, bands at 127 k-points): 92 s on 16 vCPUs (Intel Xeon).", "Together these used 30 vCPU-hours."]}}